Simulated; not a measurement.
{"property": "hyperfine couplings of a paramagnetic defect, as ESR and ENDOR would see them", "host": "wurtzite AlN", "formula": "AlN", "defect": "a vacancy of Al next to a vacancy of N", "symbol": "v_Al–v_N", "charge": 1, "spin_S": "1/2", "method": "Every coupling is calculated by DFT, and not measured, in the plane-wave PAW program VASP 6.6.1 (a patched build), with the tensors as in Szász, Hornos, Marsman and Gali (Phys. Rev. B 88, 075202). Each is under its method's name: the screened hybrid HSE06; DD-PBE0, an unscreened hybrid with a share of 1/ε∞ = 0.236 of exact exchange (with ε∞ from r²SCAN in our DFT code); the meta-GGA r²SCAN; or the GGA PBEsol. With less exact exchange a trapped carrier tends to spread further. The cell has 160 sites, on r²SCAN's lattice from our DFT code, with the Γ point alone, a cutoff of 400 eV and the PAW files Al_GW and N. The starting structure and the spin came from an earlier search over sites, shapes and spins, in r²SCAN and HSE06 in our DFT code. HSE06 relaxed it at that spin, aiming at forces under 0.05 eV/Å. Each method was then made self-consistent at that one structure and spin, from HSE06's orbitals. To show the one k-point's error, which is probably smaller in the hybrids, PBEsol was also run on a 2×2×2 Monkhorst–Pack mesh. The contact term includes VASP's perturbative term for the core's polarisation at N, which VASP finds with a GGA's potential in every method. It leaves out the frozen core's polarisation at Al. The calculation is scalar-relativistic, with no spin–orbit coupling, and so has no g shift and no orbital term. It has no vibrations either. Nuclear spins, moments and abundances are from EasySpin's table, after Stone (IAEA INDC(NDS)-0658 and 0650).", "lab_check": "For nuclei other than transition-metal guests' own, the method passed its check against 73 measured couplings of 45 centres: HSE06's median error in a coupling's size was 7%, with 65 within 30%. DD-PBE0's was 7%, r²SCAN's 10% and PBEsol's 19%. HSE06's median error in 16 measured quadrupole couplings' sizes was 8%, and 58 of 71 centres had the point group of their source's model. Signs weren't checked, and many of the measured values were read from abstracts or from others' tables. Another 8 measured centres have no finished calculation.", "known_error": "In tests in HSE06 on a few centres, the largest coupling of the atom with the most spin changed by up to 7% in a cell twice as large (5 centres, in SiC, AlN, Si₃N₄ and HfO₂), by up to 3% with a higher cutoff and finer grids (9 centres), and by under 1% when relaxed further (10). In the first two of those tests, weaker couplings changed by up to 11% and 6%. All of those were at the Γ point. For five more centres in smaller cells of InGaZnO₄, In₂O₃ and ZnO, three of them at a mean-value point, the higher cutoff and finer grids changed none by over 4%. In narrower gaps the spin reaches further, and the errors are larger: for Se⁺ in Si, in PBEsol, 512 sites on a mesh changed the nearest Si's coupling by about 20%, and a weaker one by over a factor of two. Each PAW file was tested on a few small radicals or free ions, against all-electron X2C in PySCF in the same functional, with the coupling's operator by our own code. Each isotope below has VASP's error in a for the worst test with s-like spin, and for the worst with pure p or d spin, whose a comes from polarisation alone, where there was such a test. Those errors are percentages of the all-electron HSE06 value, and a positive one lies on the side away from zero. With p or d spin, much of r²SCAN's and PBEsol's difference from HSE06 in a is this error in the core's treatment, so b and the atoms' spins compare the functionals more fairly. The field gradients weren't tested in that way. Quadrupole couplings of B, Zn, Ga, Ge and In may be somewhat off. Searching 61 defects again, with three times the random moves, found a lower state at 7 of their 183 stable charges (4%).", "definitions": "Couplings are for H = S·A·I, with the state's whole spin S, and include the sign of the isotope's magnetic moment. The isotropic part a is the contact term. The axial part b is half of the dipolar principal value of largest size, so an axial tensor has a + 2b along its axis and a − b across it. At g = 2, 28.0 MHz splits a line by 1 mT. Vzz is the electric field gradient's principal value of largest size, and η is |Vxx − Vyy|/|Vzz|. In the methods other than HSE06, b and Vzz are from the principal values whose axes lie nearest to HSE06's. An atom's spin is the net spin, in electrons, of all the space that is nearer to it than to any other atom, so a vacancy's is shared among its neighbours. The parts by angular momentum are those within its PAW sphere, which misses much of a diffuse orbital and can take in some of a neighbour's. Places are in Å from the defect's middle. They and the axes are in the Cartesian frame of the primitive cell below. A small v is a vacancy.", "notes": ["The quadrupole coupling of Al may be somewhat too small, through its PAW file."], "structure_in_HSE06": {"in_words": "A 4-fold site of N is empty. A 4-fold site of Al is empty. The two empty sites are 1.89 Å apart. Of the host's other atoms, these have drawn together: Al–N from 3.08 to 2.25 Å.", "atoms_as_element_x_y_z_spin": ["N -2.43 -0.52 -0.35 0.03", "N -0.74 0.47 2.37 0.05", "N -0.77 2.48 -0.38 0.82", "Al 0.75 -2.60 0.42 0.00", "Al 2.64 0.65 0.44 0.00", "Al 0.76 -0.44 -2.89 0.00"]}, "spin_on_all_atoms_by_element": {"HSE06": {"Al": 0.01, "N": 0.99}, "DD-PBE0": {"Al": 0.01, "N": 0.99}, "r²SCAN": {"Al": 0.0, "N": 1.0}, "PBEsol": {"Al": 0.03, "N": 0.97}, "PBEsol on the mesh": {"Al": 0.03, "N": 0.97}}, "isotopes": {"¹⁴N": {"I": "1", "γ/2π_MHz/T": 3.078, "Q_barn": 0.02044, "natural_abundance_percent": 99.632, "tests_on_radicals": {"with s-like spin": {"all_electron_a_in_HSE06_MHz": 127, "VASP's_error_percent": {"HSE06": 2, "r²SCAN": 13, "PBEsol": 5}}, "with pure p spin": {"all_electron_a_in_HSE06_MHz": 26.2, "VASP's_error_percent": {"HSE06": 6, "r²SCAN": 67, "PBEsol": 22}}, "VASP's_error_in_b_in_HSE06_percent": 3}}, "²⁷Al": {"I": "5/2", "γ/2π_MHz/T": 11.103, "Q_barn": 0.1466, "natural_abundance_percent": 100.0, "tests_on_radicals": {"with s-like spin": {"all_electron_a_in_HSE06_MHz": 640, "VASP's_error_percent": {"HSE06": -1, "r²SCAN": -5, "PBEsol": 0}}, "with pure p spin": {"all_electron_a_in_HSE06_MHz": -118, "VASP's_error_percent": {"HSE06": 4, "r²SCAN": 11, "PBEsol": -4}}, "VASP's_error_in_b_in_HSE06_percent": 0}}}, "about_the_shells": "No symmetry was imposed on the runs. The approximate point group has those of the crystal's operations that keep the nearby atoms within 0.07 Å (0.2 Å in a flexible network, if its bonds match), and the main spins and their couplings within 15%, in HSE06 or on a mesh if one was run. Spins and tensors are averaged over it, since the supercell and its k-point often have less symmetry than the defect. Where they split like nuclei by more than that, the group found is too low. A shell is the nuclei of one element that lie about as far from the defect's middle and whose principal values match within about 5% of the largest, by symmetry or by chance. Its values are their mean, and its place, neighbours and axis are those of one of them. Only the defect's own atoms, those with the most spin and the most strongly coupled are given, and none that lies nearly as close to the defect's image in the next cell. The values are for one frozen structure, whose spin can be gathered on fewer atoms than ESR finds. A real centre that hops or tunnels between like distortions shows their average, and one on another of the host's sites may differ.", "approximate_point_group": "C1", "shells": [{"nucleus": "¹⁴N", "count": 1, "role": "the one with the most spin in HSE06", "place_Å": "-0.77 2.48 -0.38", "neighbours": "3 Al at 1.86 to 1.88 Å", "spin_on_each_atom": {"HSE06": 0.816, "DD-PBE0": 0.813, "r²SCAN": 0.758, "PBEsol": 0.622, "PBEsol on the mesh": 0.624}, "spin_in_its_sphere_in_HSE06": {"s": 0.021, "p": 0.51}, "isotropic_a_MHz": {"HSE06": 30.4, "DD-PBE0": 29.9, "r²SCAN": 50.6, "PBEsol": 19.4, "PBEsol on the mesh": 20.9}, "core's_part_of_a_in_HSE06_MHz": -36.5, "axial_b_MHz": {"HSE06": 36.8, "DD-PBE0": 36.7, "r²SCAN": 34.9, "PBEsol": 28.0, "PBEsol on the mesh": 28.0}, "principal_values_in_HSE06_MHz": [104, -6.52, -6.4], "axis_of_b_in_HSE06": "0.02 0.94 -0.35", "quadrupole_coupling_eQVzz/h_MHz": {"HSE06": 5.45, "DD-PBE0": 5.44, "r²SCAN": 5.04, "PBEsol": 3.98, "PBEsol on the mesh": 3.98}, "η_in_HSE06": 0.04}, {"nucleus": "²⁷Al", "count": 1, "place_Å": "0.80 3.17 0.34", "from_the_nearest_atom_with_the_most_spin_Å": 1.86, "neighbours": "4 N at 1.86 to 1.89 Å", "spin_on_each_atom": {"HSE06": 0.002, "DD-PBE0": 0.002, "r²SCAN": -0.001, "PBEsol": 0.003, "PBEsol on the mesh": 0.002}, "spin_in_its_sphere_in_HSE06": {"s": -0.003, "p": -0.005, "d": 0.005}, "isotropic_a_MHz": {"HSE06": -29.1, "DD-PBE0": -28.9, "r²SCAN": -28.8, "PBEsol": -21.5, "PBEsol on the mesh": -21.5}, "axial_b_MHz": {"HSE06": 1.44, "DD-PBE0": 1.44, "r²SCAN": 1.16, "PBEsol": 1.16, "PBEsol on the mesh": 1.14}, "principal_values_in_HSE06_MHz": [-30.8, -30.2, -26.2], "axis_of_b_in_HSE06": "0.87 0.05 0.49", "quadrupole_coupling_eQVzz/h_MHz": {"HSE06": -3.02, "DD-PBE0": -3.02, "r²SCAN": -3.04, "PBEsol": -3.35, "PBEsol on the mesh": -3.31}, "η_in_HSE06": 0.29}, {"nucleus": "²⁷Al", "count": 1, "place_Å": "-2.38 3.14 0.33", "from_the_nearest_atom_with_the_most_spin_Å": 1.87, "neighbours": "4 N at 1.87 to 1.90 Å", "spin_on_each_atom": {"HSE06": -0.001, "DD-PBE0": -0.001, "r²SCAN": -0.003, "PBEsol": 0.0, "PBEsol on the mesh": 0.0}, "spin_in_its_sphere_in_HSE06": {"s": -0.003, "p": -0.005, "d": 0.004}, "isotropic_a_MHz": {"HSE06": -28.3, "DD-PBE0": -28.1, "r²SCAN": -28.0, "PBEsol": -21.0, "PBEsol on the mesh": -21.3}, "axial_b_MHz": {"HSE06": 0.97, "DD-PBE0": 0.97, "r²SCAN": 0.71, "PBEsol": 0.72, "PBEsol on the mesh": 0.72}, "principal_values_in_HSE06_MHz": [-29.5, -29.0, -26.4], "axis_of_b_in_HSE06": "0.88 -0.08 -0.47", "quadrupole_coupling_eQVzz/h_MHz": {"HSE06": 3.88, "DD-PBE0": 3.87, "r²SCAN": 3.65, "PBEsol": 3.66, "PBEsol on the mesh": 3.6}, "η_in_HSE06": 0.65}, {"nucleus": "²⁷Al", "count": 1, "place_Å": "-0.78 2.24 -2.24", "from_the_nearest_atom_with_the_most_spin_Å": 1.88, "neighbours": "4 N at 1.87 to 1.89 Å", "spin_on_each_atom": {"HSE06": 0.005, "DD-PBE0": 0.005, "r²SCAN": 0.002, "PBEsol": 0.006, "PBEsol on the mesh": 0.006}, "spin_in_its_sphere_in_HSE06": {"s": -0.003, "p": -0.004, "d": 0.005}, "isotropic_a_MHz": {"HSE06": -25.6, "DD-PBE0": -25.4, "r²SCAN": -25.4, "PBEsol": -18.5, "PBEsol on the mesh": -19.2}, "axial_b_MHz": {"HSE06": 1.74, "DD-PBE0": 1.74, "r²SCAN": 1.5, "PBEsol": 1.41, "PBEsol on the mesh": 1.41}, "principal_values_in_HSE06_MHz": [-27.6, -27.0, -22.1], "axis_of_b_in_HSE06": "0.02 0.56 0.83", "quadrupole_coupling_eQVzz/h_MHz": {"HSE06": 3.53, "DD-PBE0": 3.53, "r²SCAN": 3.23, "PBEsol": 3.02, "PBEsol on the mesh": 2.92}, "η_in_HSE06": 0.44}, {"nucleus": "¹⁴N", "count": 1, "place_Å": "-0.74 0.47 2.37", "from_the_nearest_atom_with_the_most_spin_Å": 3.4, "neighbours": "3 Al at 1.79 to 1.82 Å", "spin_on_each_atom": {"HSE06": 0.048, "DD-PBE0": 0.049, "r²SCAN": 0.076, "PBEsol": 0.115, "PBEsol on the mesh": 0.12}, "spin_in_its_sphere_in_HSE06": {"s": 0.002, "p": 0.034}, "isotropic_a_MHz": {"HSE06": 4.35, "DD-PBE0": 4.32, "r²SCAN": 6.73, "PBEsol": 4.86, "PBEsol on the mesh": 5.01}, "core's_part_of_a_in_HSE06_MHz": -2.47, "axial_b_MHz": {"HSE06": 2.56, "DD-PBE0": 2.61, "r²SCAN": 3.8, "PBEsol": 5.29, "PBEsol on the mesh": 5.47}, "principal_values_in_HSE06_MHz": [9.46, 1.82, 1.76], "axis_of_b_in_HSE06": "-0.06 -0.28 0.96", "quadrupole_coupling_eQVzz/h_MHz": {"HSE06": -0.28, "DD-PBE0": -0.28, "r²SCAN": -0.33, "PBEsol": -0.42, "PBEsol on the mesh": -0.41}, "η_in_HSE06": 0.96}, {"nucleus": "¹⁴N", "count": 1, "place_Å": "0.79 4.94 -0.30", "from_the_nearest_atom_with_the_most_spin_Å": 2.91, "neighbours": "4 Al at 1.88 to 1.90 Å", "spin_on_each_atom": {"HSE06": 0.032, "DD-PBE0": 0.032, "r²SCAN": 0.034, "PBEsol": 0.036, "PBEsol on the mesh": 0.034}, "spin_in_its_sphere_in_HSE06": {"s": 0.002, "p": 0.023}, "isotropic_a_MHz": {"HSE06": 3.67, "DD-PBE0": 3.62, "r²SCAN": 4.25, "PBEsol": 2.6, "PBEsol on the mesh": 2.82}, "core's_part_of_a_in_HSE06_MHz": -1.7, "axial_b_MHz": {"HSE06": 1.88, "DD-PBE0": 1.89, "r²SCAN": 2.0, "PBEsol": 1.94, "PBEsol on the mesh": 1.87}, "principal_values_in_HSE06_MHz": [7.43, 1.79, 1.79], "axis_of_b_in_HSE06": "0.56 0.83 0.03", "quadrupole_coupling_eQVzz/h_MHz": {"HSE06": 0.08, "DD-PBE0": 0.08, "r²SCAN": 0.08, "PBEsol": 0.08, "PBEsol on the mesh": 0.07}}, {"nucleus": "²⁷Al", "count": 1, "place_Å": "2.34 5.84 0.28", "from_the_nearest_atom_with_the_most_spin_Å": 4.62, "neighbours": "4 N at 1.88 to 1.90 Å", "spin_on_each_atom": {"HSE06": 0.003, "DD-PBE0": 0.004, "r²SCAN": 0.004, "PBEsol": 0.004, "PBEsol on the mesh": 0.004}, "spin_in_its_sphere_in_HSE06": {"s": 0.001, "p": 0.002, "d": 0.001}, "isotropic_a_MHz": {"HSE06": 5.26, "DD-PBE0": 5.41, "r²SCAN": 5.97, "PBEsol": 5.53, "PBEsol on the mesh": 5.35}, "axial_b_MHz": {"HSE06": 1.02, "DD-PBE0": 1.03, "r²SCAN": 1.08, "PBEsol": 1.1, "PBEsol on the mesh": 1.07}, "principal_values_in_HSE06_MHz": [7.3, 4.25, 4.23], "axis_of_b_in_HSE06": "0.82 0.43 0.38", "quadrupole_coupling_eQVzz/h_MHz": {"HSE06": 1.81, "DD-PBE0": 1.81, "r²SCAN": 1.8, "PBEsol": 1.81, "PBEsol on the mesh": 1.78}, "η_in_HSE06": 0.32}, {"nucleus": "¹⁴N", "count": 1, "place_Å": "-2.34 4.93 -0.29", "from_the_nearest_atom_with_the_most_spin_Å": 2.91, "neighbours": "4 Al at 1.88 to 1.90 Å", "spin_on_each_atom": {"HSE06": 0.03, "DD-PBE0": 0.031, "r²SCAN": 0.033, "PBEsol": 0.035, "PBEsol on the mesh": 0.033}, "spin_in_its_sphere_in_HSE06": {"s": 0.002, "p": 0.022}, "isotropic_a_MHz": {"HSE06": 3.48, "DD-PBE0": 3.44, "r²SCAN": 4.01, "PBEsol": 2.39, "PBEsol on the mesh": 2.59}, "core's_part_of_a_in_HSE06_MHz": -1.64, "axial_b_MHz": {"HSE06": 1.82, "DD-PBE0": 1.83, "r²SCAN": 1.93, "PBEsol": 1.89, "PBEsol on the mesh": 1.79}, "principal_values_in_HSE06_MHz": [7.12, 1.67, 1.66], "axis_of_b_in_HSE06": "-0.55 0.84 0.02", "quadrupole_coupling_eQVzz/h_MHz": {"HSE06": -0.09, "DD-PBE0": -0.09, "r²SCAN": -0.09, "PBEsol": -0.07, "PBEsol on the mesh": -0.07}}], "agreement_between_methods": {"about": "Each is against HSE06. The overlap is 1 − Σ|s − s′|/Σ(|s| + |s′|) over all atoms, and is 1 where their spins are the same. The counts and the mean are over the shells above that have a principal value of 5 MHz or more in HSE06, and the mean is of the changes' sizes, in the principal value whose axis lies nearest to that of HSE06's largest. DD-PBE0 has nearly HSE06's share of exact exchange in this host, so their agreement is little test.", "DD-PBE0": {"overlap_of_the_atoms'_spins": 1.0, "shells_with_the_same_sign_of_a": "8 of 8", "same_strongest_shell": true, "mean_change_in_the_largest_principal_value_percent": 1}, "r²SCAN": {"overlap_of_the_atoms'_spins": 0.93, "shells_with_the_same_sign_of_a": "8 of 8", "same_strongest_shell": true, "mean_change_in_the_largest_principal_value_percent": 13}, "PBEsol": {"overlap_of_the_atoms'_spins": 0.81, "shells_with_the_same_sign_of_a": "8 of 8", "same_strongest_shell": true, "mean_change_in_the_largest_principal_value_percent": 25}}, "host_crystal": {"space_group": "P6_3mc", "primitive_cell_Å": ["3.1071 0.0000 0.0000", "-1.5536 2.6908 0.0000", "0.0000 0.0000 4.9789"], "supercell_matrix": [[-4, 0, 0], [1, -2, 2], [2, 5, 0]], "nearest_image_Å": 12.4}, "run_times": ["a rough start in PBEsol or PBEsol+U, an HSE06 relaxation, and the couplings in HSE06 and then in the three other methods, and in PBEsol on a mesh, in VASP (158 atoms): 3,259 s on 16 vCPUs (AMD EPYC)."]}